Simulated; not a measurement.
{"formula": "HoCu4Cd", "space_group": "F-43m", "property": "surface energy and work function", "of": {"face": "(1 1 0)", "termination": "half a plane of Cu, with HoCu2Cd at 1.27 Å beneath it as cut"}, "method": {"name": "r²SCAN on a slab", "program": "our DFT code", "known_error": "In our r²SCAN tests, work functions were 0.2 eV too low on average and up to 0.7 (37 faces of 16 crystals), and five elements' mean surface energies within 21% of measurement; compounds' are untested."}, "notes": ["The surface stress is rough: in our test on one face of a metal, it went from 0.8 to 1.9 N/m with the mesh and the thickness.", "The cut leaves half of one plane on each side, and a face that ends in a whole plane can have very different values.", "The cut breaks 22.3 Cu–Cd (2.95 Å), 16.7 Cu–Cu (2.50 Å), 16.7 Ho–Cu (2.95 Å) and 5.6 Ho–Cd (3.08 Å) bonds per nm², for the two new faces together.", "The slab is bare and stoichiometric. A learned potential (PET-OMat) chose its cut and starting positions, from which r²SCAN relaxed it. A reconstruction may have been missed, and no other thickness was tried.", "The remaining notes are on the crystal's structure and ground state.", "Ho is calculated as trivalent, with its 4f electrons held in the core, so their moment and levels are left out. Its PAW file is pslibrary's, regenerated with an added f projector that was set by agreement with VASP."], "structure": {"cell": {"a": 7.122}, "sites": [["Ho", "4a", 0, 0, 0], ["Cu", "16e", 0.6242, 0.6242, 0.6242], ["Cd", "4c", 0.25, 0.25, 0.25]], "relaxed_in": "r²SCAN", "starting_structure": "a measured one from the Crystallography Open Database", "slab": {"atoms": 30, "thickness_A": 12.6, "surface_cell": {"a": 5.04, "b": 7.12, "gamma": 90.0}}}, "values": {"surface_energy_J_per_m2": 1.62, "work_function_eV": 4.21, "tensile_surface_stress_averaged_over_directions_N_per_m": 1.3, "outer_atoms_move_out_from_slab_middle_A": {"Cu": -0.24}}, "ground_state": {"method": "r²SCAN", "program": "our DFT code", "energy_above_hull_meV_per_atom": 0, "magnetic_order_without_4f_moments": "none"}, "notes_on_the_results": {"notes": ["Another cut of this face gives 1.62 J/m², as the mean of its two sides."]}, "run_times": {"this_property": ["The learned potential PET-OMat, first guess at the structure, which DFT may not use (6 atoms): 9 s on 4 vCPUs (AMD EPYC).", "The learned potential PET-OMat, screening and relaxations of candidate slabs, 4 runs (at most 112 atoms): from 39 s (1 face) to 2.5 min (7 faces) on 16 vCPUs (AMD EPYC), summing to 4.8 min.", "Our DFT code, r²SCAN relaxation in a fixed cell, 7 runs (cell with vacuum, 4 steps): from 23 s (24 atoms, 64 k-points) to 2.5 min (48 atoms, 40 k-points) on 16 vCPUs (AMD EPYC), summing to 8.8 min.", "Our DFT code, r²SCAN single point, 10 runs: from 30 s (24 atoms, 121 k-points, cell with vacuum) to 3.9 min (48 atoms, 77 k-points, cell with vacuum) on 16 vCPUs (AMD EPYC), summing to 14 min.", "Our DFT code, r²SCAN single point, 3 runs (6 atoms): from 89 s (1,936 k-points) to 2.8 min (2,288 k-points) on 4 vCPUs (AMD EPYC), summing to 6.0 min.", "Together these used 7.8 vCPU-hours.", "These runs were for 7 cuts of its faces together."]}}